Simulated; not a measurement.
{"formula": "SrSbAsO6", "space_group": "P312", "property": "band gap", "method": {"name": "HSE06, without phonons or spin–orbit coupling, but for the values that name the coupling", "program": "dft"}, "notes": ["HSE06's band edges were sought on its k-mesh, at points where the ground state's bands lie at or near their edges, and where its own levels pointed to a narrower gap. So a place that symmetry doesn't fix is usually taken from those bands, and is only rough.", "The change that spin–orbit coupling makes to the gap is from HSE06 made self-consistent with it.", "Coordinates of k are in the reciprocal axes of the conventional cell."], "structure": {"cell": {"a": 5.088, "c": 5.422}, "sites": [["Sr", "1a", 0, 0, 0], ["Sb", "1d", "1/3", "2/3", 0.5], ["As", "1f", "2/3", "1/3", 0.5], ["O", "6l", 0.3896, 0.0204, 0.3031]], "relaxed_in": "r²SCAN", "starting_structure": "a calculated one from the Alexandria database"}, "values": {"band_gap_eV": 5.05, "gap_type": "indirect", "valence_top_at": "near k = (0.34, 0.31, 0.23)", "conduction_bottom_at": "Γ", "least_direct_gap_eV": 5.2, "least_direct_gap_at": "Γ", "band_gap_with_spin_orbit_eV": 5.05, "least_direct_gap_with_spin_orbit_eV": 5.19}, "ground_state": {"method": "r²SCAN", "program": "dft", "energy_above_hull_meV_per_atom": 17, "band_gap_eV": 3.91, "band_gap_with_spin_orbit_eV": 3.91, "magnetic_order": "none"}, "notes_on_the_results": {"on_the_method": {"known_error": "In our tests on crystals other than halides to which it gave 4 to 6 eV, HSE06 missed 14 measured band gaps by 0.4 eV on average, nearly always too narrow, and 28 edges of absorption by as much, either way."}}, "run_times": {"this_property": ["HSE06 single point with band energies, 2 runs (9 atoms): 13 s (48 k-points, bands at 1 k-point) and 20 s (4×4×4 k-mesh, bands at 2 k-points) on 16 vCPUs (AMD EPYC).", "HSE06+SOC single point with band energies (9 atoms, 48 k-points, bands at 1 k-point): 97 s on 16 vCPUs (AMD EPYC).", "Together these used 35 vCPU-minutes."]}}